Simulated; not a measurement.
{"formula": "Lu2Cu2O5", "space_group": "Pna2_1", "property": "a calculation that gave no result", "of": {"calculation": "magnetocrystalline anisotropy", "settings": {"functional": "r2SCAN", "self-consistent": false}}, "method": {"name": "magnetocrystalline anisotropy, for the crystal as relaxed in r²SCAN", "program": "dft"}, "notes": ["The remaining notes are on the crystal's structure and ground state.", "r²SCAN can choose the wrong magnetic order, or give one to a crystal that really has none."], "caution": "The crystal's structure or ground state is in some doubt; see the notes after the results.", "structure": {"cell": {"a": 10.689, "b": 3.404, "c": 12.34}, "sites": [["Lu", "4a", 0.0423, 0.2177, 0], ["Lu", "4a", 0.208, 0.2172, 0.3287], ["Cu", "4a", 0.0112, 0.3434, 0.7173], ["Cu", "4a", 0.2383, 0.1519, 0.612], ["O", "4a", 0.0712, 0.2805, 0.5665], ["O", "4a", 0.0761, 0.7243, 0.3572], ["O", "4a", 0.1247, 0.3258, 0.1645], ["O", "4a", 0.1782, 0.2142, 0.7632], ["O", "4a", 0.1742, 0.7195, 0.9722]], "relaxed_in": "r²SCAN", "starting_structure": "a measured one from the Crystallography Open Database"}, "ground_state": {"method": "r²SCAN", "program": "dft", "energy_above_hull_meV_per_atom": 33, "magnetic_order": "antiferromagnetic"}, "notes_on_the_results": {"notes": ["The anisotropy is not settled, since the spins' response to spin–orbit coupling comes out unstable. An unstable response may be the method's fault, or the calculated collinear order may be no minimum.", "The remaining notes are on the crystal's structure and ground state.", "Without a U, the gap in r²SCAN of a compound with moments on an open d shell can be several times too narrow."]}, "run_times": {"this_calculation": ["r²SCAN single point with force-theorem magnetic anisotropy, stopped by an error, 3 runs (36 atoms, 24 k-points, spin-polarised): 4.2 to 6.8 min each on 16 vCPUs, summing to 17 min."]}}